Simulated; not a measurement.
{"material": "amorphous SiO₂/largely crystalline HfO₂ with an oxide layer of Be", "family": "dipole layers between amorphous silica and largely crystalline hafnia", "design": {"dopant": "Be", "codopant": null, "share": 50}, "added_cations_1e14_per_cm2": {"Be": 7.26}, "method": "Learned potentials made this structure. NEP89 quenched the two films, and PET-MAD relaxed them, and then, with every mass set to 25 u, melted the middle of the stack at 5000 K, held it at 3200 K for 4.5 ps, cooled it to 1400 K in 9 ps and then to 100 K, and relaxed it. r²SCAN at 500 eV (PAW, Γ point, dipole correction) then relaxed it for up to 12 steps, towards 0.12 eV/Å. Atoms tagged 0 stayed where the potentials put them, and those tagged 2 moved as one body. The undoped stacks' and crystalline oxides' values were calculated beforehand in the DFT code, with the same PAW files. A threshold shift is the vacuum step of a blank, which is the same stack with a layer of HfO₂, less this stack's.", "check_against_measurements": "This method missed its check: for six elements, differences between mean shifts were 0.32 V off, where 0.25 was allowed and predicting no change gives 0.44. That supports a large change's direction, and not its size. The other quantities are unchecked. No measured shift was compared for Be.", "limits": "There is no silicon channel, gate metal or fixed charge, and the layer was put at the interface by hand. The potentials have no explicit long-range electrostatics. PET-MAD's energies favour large dipoles more than r²SCAN's do, so it probably exaggerates differences between layers. The slab's free faces can set its gap. The melt's height is fixed by an assumed volume for each oxide, which the added thickness mostly repeats.", "note": "This is one small glass. Its step scatters from glass to glass by 0.6 to 1.2 V, depending on the layer, so only the mean of many is a prediction. A state's shares are as the DFT code divides it among the atoms, and another division would give other shares.", "zero_of_the_shifts": "The blank only adds HfO₂ to HfO₂, which should shift nothing, yet its vacuum step lies 0.26 ± 0.05 V from that of the stack with no layer, for an unknown cause. So the zero of these shifts is unsure by about that much, and those from the blank were mostly more negative than the measured ones.", "threshold_shift_of_all_cells_V": {"mean": 0.151, "standard_error": 0.078, "cells": 127, "mean_from_the_stack_with_no_layer": 0.411}, "r2SCAN": {"vacuum_step_hafnia_less_silica_eV": -0.691, "slab_gap_eV": 4.289, "highest_filled_state_shares": {"O": 0.96, "Si": 0.0, "Hf": 0.04, "Be": 0.0}, "lowest_empty_state_shares": {"O": 0.42, "Si": 0.01, "Hf": 0.56, "Be": 0.02}, "threshold_shift_V": -0.538, "largest_force_left_eV_per_angstrom": 0.045, "dopants": {"Be": {"effective_coordination_number": 3.3, "oxygen_bond_angstrom": 1.584, "share_of_its_oxygens_on_Si": 0.3, "share_of_its_oxygens_on_Hf": 0.85}}, "Si_O_Si_bridges": 43, "oxygens_on_one_Si": 10, "O_O_bonds": 0}, "structure_from_the_learned_potentials": {"cell_angstrom": [10.5, 10.5, 28.0], "elements": "O Si O O Si Si O O O O O Si O Si O Si O O Si O O O O Si Si O Si O Si O Si O O O Si Si O O Si O O O Si O Si O Si Si Si O O O Si Si O O O Si O O O O O O O Si O O O O O O O O O Hf Hf O O O O O O O O Hf O O O O O O O Hf O O O O O O Hf Hf O O O O Hf O Hf Hf O O O Hf Hf O O O O Hf O O O Hf O Hf O O O Hf Hf Hf O Hf O Hf O Hf Hf Hf Hf O O Hf Be Be O O O Be Be O O O O Be Be Be O Be", "tags": "1000001100100110001011011011110010101011100100010011000011100010000010102122111222221221122212122111122111111221111212211121222222222211112211111111111111111111", "positions_angstrom": [[8.419, 9.303, 9.835], [5.124, 1.172, 6.432], [5.323, 3.706, 8.77], [8.865, 1.651, 6.135], [7.66, 2.62, 6.654], [10.136, 1.412, 7.105], [9.818, 9.833, 12.129], [6.252, 1.853, 10.482], [8.237, 4.099, 6.402], [4.528, 6.225, 8.776], [8.568, 6.954, 14.62], [8.641, 9.618, 8.262], [7.549, 8.554, 5.411], [6.533, 0.882, 11.706], [2.918, 3.19, 12.509], [0.167, 6.698, 8.796], [8.772, 8.165, 7.56], [3.753, 8.69, 9.237], [2.838, 10.027, 9.685], [9.89, 0.076, 7.984], [9.653, 4.048, 10.427], [7.432, 9.427, 16.393], [0.75, 8.021, 8.0], [8.017, 6.567, 13.116], [0.328, 0.244, 11.236], [2.434, 0.303, 8.296], [7.274, 8.601, 10.768], [7.868, 7.635, 11.902], [2.276, 3.912, 11.199], [3.415, 4.499, 10.243], [5.025, 7.752, 8.821], [9.002, 6.321, 5.592], [6.816, 1.066, 15.089], [10.246, 2.674, 8.134], [8.796, 10.485, 13.196], [6.013, 2.256, 8.967], [9.665, 0.862, 14.31], [3.163, 4.462, 7.373], [10.419, 2.758, 9.76], [1.213, 5.017, 11.74], [6.397, 9.826, 11.383], [3.552, 1.296, 6.052], [1.809, 5.321, 7.071], [3.536, 0.41, 10.884], [9.44, 5.14, 6.62], [1.423, 5.681, 8.624], [2.34, 0.419, 6.686], [10.202, 5.349, 11.269], [8.935, 7.883, 5.952], [7.305, 10.165, 7.538], [1.348, 9.788, 10.406], [7.947, 1.192, 12.433], [4.047, 4.688, 8.765], [1.264, 8.144, 6.451], [5.156, 1.198, 8.07], [0.493, 4.634, 6.35], [6.248, 7.781, 9.858], [5.706, 1.969, 14.313], [9.962, 1.315, 10.361], [9.471, 5.82, 8.098], [0.996, 1.225, 6.28], [10.416, 8.448, 5.547], [9.327, 5.64, 12.626], [2.024, 6.709, 6.204], [6.22, 2.295, 5.942], [6.49, 9.203, 6.489], [7.465, 2.416, 8.258], [5.609, 8.139, 7.345], [10.249, 6.719, 10.36], [2.268, 9.375, 6.164], [1.477, 2.901, 10.19], [5.518, 10.246, 5.755], [4.507, 4.989, 22.539], [3.738, 7.58, 13.653], [6.992, 10.238, 20.772], [8.466, 3.239, 22.159], [9.95, 6.562, 18.451], [4.526, 4.62, 14.683], [2.974, 9.895, 16.396], [1.742, 3.235, 20.773], [4.509, 8.487, 22.536], [6.989, 3.24, 20.776], [9.714, 3.247, 20.571], [4.51, 1.488, 22.536], [5.213, 9.511, 14.671], [5.877, 4.989, 21.066], [4.467, 10.24, 20.579], [4.189, 2.002, 14.798], [6.622, 5.83, 13.371], [1.742, 6.735, 20.775], [2.067, 1.483, 22.586], [9.762, 1.491, 22.525], [6.163, 2.768, 16.972], [0.628, 4.986, 21.058], [10.143, 3.302, 14.037], [7.321, 8.49, 22.587], [2.066, 4.983, 22.588], [3.294, 1.614, 18.55], [3.112, 3.924, 17.215], [5.579, 8.503, 18.905], [4.052, 10.327, 18.582], [0.631, 8.484, 21.056], [4.463, 6.741, 20.581], [5.204, 5.077, 18.846], [8.924, 1.427, 16.636], [0.358, 8.296, 18.76], [3.11, 1.161, 12.719], [2.801, 10.065, 13.85], [8.507, 2.771, 15.082], [0.632, 1.485, 21.055], [7.322, 1.488, 22.586], [1.061, 1.196, 12.366], [0.224, 6.812, 16.535], [6.956, 0.983, 17.314], [4.682, 3.129, 18.367], [2.067, 8.487, 22.587], [5.238, 0.05, 17.0], [6.991, 6.738, 20.777], [1.744, 10.236, 20.77], [3.768, 6.401, 15.108], [8.11, 6.759, 17.835], [2.911, 6.916, 16.878], [9.76, 4.991, 22.532], [10.434, 5.251, 15.144], [9.762, 8.487, 22.527], [8.468, 6.737, 22.16], [4.462, 3.244, 20.581], [9.714, 6.74, 20.571], [7.32, 4.988, 22.589], [3.212, 3.234, 22.165], [8.468, 10.237, 22.157], [5.879, 1.488, 21.065], [9.718, 10.239, 20.571], [3.214, 10.235, 22.163], [0.732, 5.025, 18.802], [4.458, 6.982, 18.402], [2.973, 8.602, 18.678], [1.575, 8.469, 17.151], [3.214, 6.734, 22.165], [5.88, 8.489, 21.064], [7.364, 7.48, 16.235], [8.715, 4.5, 15.877], [5.442, 6.918, 16.42], [2.692, 3.483, 15.255], [6.76, 9.884, 14.909], [4.426, 10.016, 15.87], [0.846, 3.92, 16.345], [7.798, 9.472, 13.848], [5.378, 1.291, 12.815], [1.542, 4.286, 17.67], [0.434, 1.886, 13.805], [6.655, 3.28, 14.077], [1.715, 1.708, 14.756], [2.007, 5.319, 14.631], [5.888, 1.37, 19.013], [1.98, 0.083, 15.257], [5.918, 4.669, 14.0], [3.976, 9.025, 13.868], [0.588, 9.969, 16.039], [9.897, 0.408, 15.882]]}, "structure_after_r2SCAN": {"cell_angstrom": [10.5, 10.5, 28.0], "elements": "O Si O O Si Si O O O O O Si O Si O Si O O Si O O O O Si Si O Si O Si O Si O O O Si Si O O Si O O O Si O Si O Si Si Si O O O Si Si O O O Si O O O O O O O Si O O O O O O O O O Hf Hf O O O O O O O O Hf O O O O O O O Hf O O O O O O Hf Hf O O O O Hf O Hf Hf O O O Hf Hf O O O O Hf O O O Hf O Hf O O O Hf Hf Hf O Hf O Hf O Hf Hf Hf Hf O O Hf Be Be O O O Be Be O O O O Be Be Be O Be", "tags": "1000001100100110001011011011110010101011100100010011000011100010000010102122111222221221122212122111122111111221111212211121222222222211112211111111111111111111", "positions_angstrom": [[8.423, 9.286, 9.827], [5.124, 1.172, 6.432], [5.323, 3.706, 8.77], [8.865, 1.651, 6.135], [7.66, 2.62, 6.654], [10.136, 1.412, 7.105], [9.905, 9.766, 12.066], [6.279, 1.817, 10.462], [8.237, 4.099, 6.402], [4.528, 6.225, 8.776], [8.774, 6.951, 14.555], [8.641, 9.618, 8.262], [7.549, 8.554, 5.411], [6.593, 0.836, 11.672], [2.948, 3.159, 12.509], [0.167, 6.698, 8.796], [8.772, 8.165, 7.56], [3.753, 8.69, 9.237], [2.867, 10.023, 9.67], [9.89, 0.076, 7.984], [9.692, 4.016, 10.409], [7.621, 9.376, 16.286], [0.75, 8.021, 8.0], [8.128, 6.55, 13.098], [0.4, 0.199, 11.194], [2.434, 0.303, 8.296], [7.29, 8.556, 10.755], [7.912, 7.56, 11.845], [2.315, 3.887, 11.199], [3.446, 4.494, 10.251], [5.025, 7.752, 8.821], [9.002, 6.321, 5.592], [6.974, 0.976, 14.976], [10.246, 2.674, 8.134], [8.883, 10.425, 13.124], [6.013, 2.256, 8.967], [9.768, 0.793, 14.221], [3.163, 4.462, 7.373], [10.465, 2.729, 9.754], [1.255, 5.006, 11.712], [6.407, 9.779, 11.368], [3.552, 1.296, 6.052], [1.809, 5.321, 7.071], [3.578, 0.418, 10.838], [9.44, 5.14, 6.62], [1.423, 5.681, 8.624], [2.34, 0.419, 6.686], [10.246, 5.317, 11.236], [8.935, 7.883, 5.952], [7.305, 10.165, 7.538], [1.394, 9.731, 10.363], [8.037, 1.116, 12.338], [4.047, 4.688, 8.765], [1.264, 8.144, 6.451], [5.156, 1.198, 8.07], [0.493, 4.634, 6.35], [6.254, 7.752, 9.846], [5.846, 1.926, 14.292], [10.025, 1.279, 10.336], [9.471, 5.82, 8.098], [0.996, 1.225, 6.28], [10.416, 8.448, 5.547], [9.384, 5.572, 12.595], [2.024, 6.709, 6.204], [6.22, 2.295, 5.942], [6.49, 9.203, 6.489], [7.465, 2.416, 8.258], [5.609, 8.139, 7.345], [10.261, 6.705, 10.357], [2.268, 9.375, 6.164], [1.522, 2.888, 10.172], [5.518, 10.246, 5.755], [4.834, 4.887, 22.38], [3.902, 7.51, 13.493], [7.319, 10.136, 20.612], [8.794, 3.136, 21.999], [10.208, 6.474, 18.322], [4.667, 4.507, 14.548], [3.119, 9.879, 16.277], [2.069, 3.133, 20.613], [4.836, 8.385, 22.376], [7.316, 3.137, 20.617], [10.041, 3.145, 20.412], [4.837, 1.386, 22.377], [5.336, 9.449, 14.565], [6.204, 4.887, 20.907], [4.794, 10.138, 20.42], [4.326, 1.914, 14.786], [6.744, 5.827, 13.444], [2.069, 6.633, 20.616], [2.394, 1.381, 22.427], [10.089, 1.388, 22.365], [6.383, 2.675, 16.785], [0.955, 4.884, 20.898], [10.286, 3.23, 13.952], [7.648, 8.387, 22.428], [2.393, 4.881, 22.428], [3.52, 1.543, 18.457], [3.326, 3.849, 17.085], [5.857, 8.385, 18.726], [4.261, 10.255, 18.468], [0.958, 8.382, 20.896], [4.79, 6.638, 20.421], [5.461, 4.978, 18.669], [9.118, 1.361, 16.551], [0.629, 8.2, 18.632], [3.203, 1.117, 12.704], [2.923, 9.975, 13.749], [8.665, 2.741, 15.043], [0.959, 1.382, 20.896], [7.649, 1.385, 22.427], [1.154, 1.136, 12.305], [0.458, 6.747, 16.401], [7.163, 0.864, 17.182], [4.922, 3.054, 18.212], [2.394, 8.384, 22.427], [5.41, -0.016, 16.868], [7.318, 6.636, 20.617], [2.071, 10.134, 20.61], [3.989, 6.331, 14.947], [8.364, 6.721, 17.74], [3.138, 6.869, 16.692], [10.087, 4.888, 22.373], [10.628, 5.218, 15.019], [10.089, 8.385, 22.368], [8.795, 6.634, 22.0], [4.789, 3.142, 20.422], [10.042, 6.637, 20.411], [7.647, 4.886, 22.43], [3.539, 3.132, 22.006], [8.795, 10.135, 21.997], [6.206, 1.386, 20.905], [10.045, 10.137, 20.411], [3.541, 10.132, 22.003], [1.018, 4.955, 18.662], [4.703, 6.897, 18.246], [3.226, 8.508, 18.526], [1.796, 8.392, 17.009], [3.541, 6.632, 22.006], [6.207, 8.387, 20.905], [7.566, 7.422, 16.168], [8.915, 4.478, 15.801], [5.668, 6.802, 16.278], [2.837, 3.426, 15.125], [6.877, 9.812, 14.814], [4.556, 10.009, 15.744], [1.042, 3.871, 16.222], [7.899, 9.384, 13.748], [5.466, 1.276, 12.785], [1.788, 4.214, 17.531], [0.544, 1.811, 13.726], [6.817, 3.219, 14.011], [1.853, 1.619, 14.644], [2.18, 5.285, 14.506], [6.142, 1.293, 18.86], [2.091, 0.001, 15.159], [6.082, 4.589, 13.959], [4.116, 8.953, 13.747], [0.726, 9.875, 15.9], [10.035, 0.314, 15.772]]}, "run_times": ["melt and quench of 2 cells with the learned potential PET-MAD, 64 runs (160 atoms): 2,552 to 5,423 s each on 4 vCPUs (AMD EPYC, Intel Xeon).", "r²SCAN relaxation, 127 runs (160 atoms): 100 to 763 s each on 16 vCPUs (AMD EPYC, Intel Xeon).", "HSE06 single point, 4 runs (160 atoms): 381 to 795 s each on 16 vCPUs (AMD EPYC, Intel Xeon)."]}